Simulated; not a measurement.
{"formula": "BaCu13", "space_group": "Fm-3c", "property": "electron–phonon coupling and superconductivity", "method": {"name": "Harmonic phonons and their coupling to the electrons by linear response in r²SCAN, without spin–orbit coupling, and then the isotropic Eliashberg equations, with an assumed μ* of 0.13, the conventional value (arXiv:cond-mat/9604124), which we take at the phonons' root mean square energy", "program": "dft", "known_error": "In our tests on 39 superconductors it gave 0.3 to 5.5 times the measured transition temperature, and typically 1.3 times, on 20 its λ was typically 1.5 times the value inferred from experiment, and a few metals that hardly superconduct, or don't, got transitions of up to 12 K."}, "notes": ["The mesh of phonons stands for a supercell 12 Å wide. The electrons' smearing of 0.4 eV, with which the phonons were calculated, can hide a weak charge-density wave. For the sums over the Fermi surface, the phonons and their coupling were interpolated onto a much denser mesh.", "A transition temperature of zero means that none was found down to 0.1 K."], "caution": "Some of these results are doubtful; see the notes after them.", "structure": {"cell": {"a": 11.605}, "sites": [["Ba", "8a", 0.25, 0.25, 0.25], ["Cu", "8b", 0, 0, 0], ["Cu", "96i", 0, 0.1142, 0.1792]], "relaxed_in": "r²SCAN", "starting_structure": "a calculated one from the Materials Project"}, "values": {"electron_phonon_coupling_lambda": 0.19, "lambda_by_the_element_that_moves": {"Ba": 0.02, "Cu": 0.17}, "three_lowest_branches_share_of_lambda_percent": 9, "most_strongly_coupled_share_of_the_zone_that_gives_half_of_lambda_percent": 47, "superconducting_temperature_K": 0.0, "superconducting_temperature_at_other_mu_star_K": {"0.10": 0, "0.16": 0}, "superconducting_temperature_anisotropic_K": 0.0, "sommerfeld_coefficient_with_phonon_enhancement_mJ_per_K2_per_mol_of_formula_units": 14, "states_of_both_spins_at_fermi_level_per_eV_per_atom": 0.36, "plasma_energy_eV": 5.3, "root_mean_square_fermi_speed_1e6_m_per_s": 0.64, "coupling_weighted_logarithmic_mean_phonon_energy_meV": 16, "coupling_weighted_root_mean_square_phonon_energy_meV": 18, "lambda_times_mean_square_phonon_energy_meV2": 62, "phonon_energy_below_which_half_of_lambda_lies_meV": 17, "highest_phonon_energy_meV": 32}, "measured": ["The measured Sommerfeld coefficient is 27 mJ/K² per mole of formula units, from the low-temperature heat capacity, on a single crystal (Jesche et al., arXiv:1311.0027, 2013).", "A measured coefficient includes the enhancement of the electrons' mass by phonons and by spin fluctuations.", "Measured: Sommerfeld coefficient 1.93 mJ/(K² mol of atoms) (from the low-temperature heat capacity, on a single crystal)."], "ground_state": {"method": "r²SCAN", "program": "dft", "energy_above_hull_meV_per_atom": 0, "magnetic_order": "none"}, "notes_on_the_results": {"notes": ["The density of states is averaged over much less than 0.1 eV, and a mean over that range differs from it.", "With an eighth of the points on the mesh for the Fermi surface, λ comes out within 1%. The full mesh's density of states is within 3% of the converged one. There were 2 runs, in which the phonons' mesh, the k-points and the Fermi surface's mesh stood for supercells of the following widths. At 12, 35 and 93 Å, the Fermi surface wasn't well resolved, and λ was 0.18. The run at 12, 35 and 139 Å gave this result. The phonons' own mesh wasn't refined. At q = (0.5, 0.5, 0.5) in the reciprocal axes of the cell that is given, where a distortion would double the primitive cell, the phonons are merely interpolated, so an instability there could be missed."]}, "run_times": {"this_property": ["r²SCAN single point, 2 runs (28 atoms): 11 s (3×3×3 k-mesh) and 31 s (6×6×6 k-mesh) on 4 vCPUs (AMD EPYC).", "r²SCAN relaxation (28 atoms, 5×5×5 k-mesh, 2 steps): 10 s on 16 vCPUs (AMD EPYC).", "r²SCAN DFPT electron–phonon coupling with its ground state, Boltzmann resistivity and Eliashberg equations, 2 runs (28 atoms, 108 k-points, 4-point q-mesh): 13 h (2,048-point fine k- and q-mesh) and 13 h (6,912-point fine k- and q-mesh) on 60 vCPUs (AMD EPYC).", "Together these used 1565 vCPU-hours.", "Of these, the runs added for the Boltzmann equation for a metal (methods run: r²SCAN, r²SCAN DFPT) used 765 vCPU-hours.", "Of these, the runs added for Eliashberg theory (methods run: r²SCAN DFPT) used 800 vCPU-hours.", "A calculation may also rest on runs that weren't added for it."]}}